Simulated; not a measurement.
{"formula": "CaAg4In", "space_group": "F-43m", "property": "Bader charges", "method": {"name": "r²SCAN, with Bader's analysis of the density", "program": "our DFT code", "known_error": "In our tests on over 100 crystals, our DFT code's and VASP's mean charges of an element differed by 0.01 e in the median, and by about 0.3 e at most, in perchlorates, where our DFT code's match a calculation with all the electrons."}, "notes": ["A Bader charge is not an oxidation state: in a salt it's usually smaller, and in an alloy it also counts how the atoms share the space.", "Our own script averages the atoms' charges, and gives any maximum of the density on a bond between two like atoms of a non-metal or metalloid to those atoms.", "Electrons between the atoms, as in an electride, count as an atom's unless the density has a maximum there."], "structure": {"cell": {"a": 7.884}, "sites": [["Ca", "4a", 0, 0, 0], ["Ag", "16e", 0.6248, 0.6248, 0.6248], ["In", "4c", 0.25, 0.25, 0.25]], "relaxed_in": "r²SCAN", "starting_structure": "a calculated one from the Alexandria database"}, "values": {"mean_charges_e": {"Ca": 1.4, "Ag": -0.33, "In": -0.07}, "mean_basin_volumes_Å3": {"Ca": 14.1, "Ag": 20.6, "In": 26.0}}, "ground_state": {"method": "r²SCAN", "program": "our DFT code", "energy_above_hull_meV_per_atom": 2, "magnetic_order": "none"}, "run_times": {"this_property": ["Our DFT code, r²SCAN single point with Bader charges (6 atoms, 9×9×9 k-mesh): 10 s on 4 vCPUs (AMD EPYC)."]}}